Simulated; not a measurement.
{"formula": "C7H6N4Zn", "space_group": "C2/c", "property": "band gap under pressure", "method": {"name": "r²SCAN+rVV10, from cells of slightly less and more volume with the shape and atoms relaxed, at 0 K", "program": "dft", "known_error": "In our tests of r²SCAN on nine mostly stiff crystals without moments, the gap's dE/d ln V was on average 1.0 eV from the measured one and its dE/dP 7 meV per GPa, though a soft crystal's error per GPa can be many times that."}, "notes": ["Its molecules, chains or layers are only weakly bound to one another, so the modulus, and any slope per GPa, is rough.", "The remaining notes are on the crystal's structure and ground state.", "The gap in r²SCAN+rVV10 is typically 20 to 30% too narrow, by our tests."], "values": {"gap_slope_with_pressure_meV_per_GPa": -207, "gap_slope_with_log_volume_eV": 3.18, "least_direct_gap_slope_with_log_volume_eV": 3.08, "hydrostatic_bulk_modulus_GPa": 15.3}, "structure": {"cell": {"a": 9.575, "b": 14.187, "c": 7.054, "beta": 118.6}, "sites": [["Zn", "4e", 0, 0.0217, 0.25], ["C", "4e", 0, 0.7179, 0.25], ["C", "8f", 0.1469, 0.3407, 0.8223], ["C", "8f", 0.2166, 0.4009, 0.9999], ["C", "8f", 0.2445, 0.3495, 0.7278], ["N", "8f", 0.1353, 0.0904, 0.1579], ["N", "8f", 0.1538, 0.0582, 0.9901], ["H", "8f", 0.0128, 0.2358, 0.8813], ["H", "8f", 0.1804, 0.4171, 0.12], ["H", "8f", 0.2337, 0.317, 0.5827]], "relaxed_in": "r²SCAN+rVV10", "starting_structure": "a measured one from the Crystallography Open Database"}, "ground_state": {"method": "r²SCAN+rVV10", "program": "dft", "energy_above_hull_meV_per_atom": 208, "band_gap_eV": 4.34, "magnetic_order": "none"}, "notes_on_the_results": {"notes": ["With 2% less and more volume (steps of 0.02 in ln V), and the shape and atoms relaxed, the pressure changes by +0.34 and −0.28 GPa, which is a bulk modulus of 15.3 GPa. Each 1% of volume changes a by −0.21%, b by 0.66% and c by 0.43%, and the angles too.", "The r²SCAN+rVV10 gap changes by −62 meV when squeezed and by +65 meV when stretched, so dE/d ln V is 3.18 eV and dE/dP is −207.1 meV per GPa.", "The least direct gap changes by −61 meV when squeezed and by +63 meV when stretched, so its dE/d ln V is 3.08 eV and its dE/dP is −200.9 meV per GPa."]}, "run_times": {"this_property": ["r²SCAN+rVV10 relaxation in a fixed cell, 9 runs (36 atoms, 96 k-points): from 13 s (1 step) to 46 s (8 steps) on 16 vCPUs (AMD EPYC), summing to 4.2 min.", "r²SCAN+rVV10 single point with band energies, 3 runs (36 atoms, 24 k-points): from 10 s (bands at 49 k-points) to 11 s (bands at 35 k-points) on 16 vCPUs (AMD EPYC), summing to 31 s.", "Together these used 76 vCPU-minutes."]}}